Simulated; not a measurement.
{"formula": "Eu2NiRhIn4", "space_group": "Amm2", "property": "plasma frequency and Fermi velocity", "method": {"name": "r²SCAN", "program": "The DFT code and BoltzTraP2 26.3.1", "known_error": "In our tests on 28 metals, its plasma frequencies missed the measured ones by 13% in the median and were mostly too high, most of all in the magnets Fe and FeSn, at 1.7 and 2.6 times the measured."}, "notes": ["BoltzTraP2 interpolated the bands from 1400 irreducible k-points. The sums over the Fermi surface are at 300 K, without spin–orbit coupling. The plasma frequency is Drude's, unscreened. All electrons are taken to have one mean free path λ, which isn't calculated. Correlations that make electrons heavier are left out.", "These are the figures of the magnetic order that is given, and can change much with that order.", "The remaining notes are on the crystal's structure and ground state.", "r²SCAN puts Eu's filled 4f levels too high, which narrows the gap of a compound of divalent Eu or closes it, and its volume can be 5% too small.", "r²SCAN can choose the wrong magnetic order in a metal."], "values": {"plasma_frequency_eV": 3.52, "rms_fermi_velocity_1e5_m_per_s": 3.88, "resistivity_times_mean_free_path_1e-16_ohm_m2": 17.6, "lowest_plasma_frequency_eV": 3.36, "highest_plasma_frequency_eV": 3.82, "resistivity_times_mean_free_path_along_best_axis_1e-16_ohm_m2": 13.9, "resistivity_times_mean_free_path_along_worst_axis_1e-16_ohm_m2": 21.2, "spin_polarisation_of_current_percent": -31}, "structure": {"cell": {"a": 7.792, "b": 4.408, "c": 10.466}, "sites": [["Eu", "2a", 0, 0, 0], ["Eu", "2b", 0.5, 0, 0.1207], ["Ni", "2a", 0, 0, 0.2774], ["Rh", "2b", 0.5, 0, 0.8445], ["In", "4c", 0.192, 0, 0.7112], ["In", "4c", 0.2978, 0, 0.4068]], "relaxed_in": "r²SCAN", "starting_structure": "a calculated one from the Open Quantum Materials Database"}, "ground_state": {"method": "r²SCAN", "program": "dft", "energy_above_hull_meV_per_atom": 13, "magnetic_order": "ferromagnetic"}, "notes_on_the_results": {"notes": ["The plasma frequency is 3.82 eV along b, 3.36 along c and 3.36 along a, with a root mean square of 3.52.", "The resistivity times λ is 13.9 × 10⁻¹⁶ Ω m² along b, 19.5 along c and 21.2 along a, with a harmonic mean of 17.6.", "The mean plasma frequency is 2.07 eV for the majority spin and 2.85 eV for the minority spin, which add in squares. In these sums the two spins have 0.51 and 0.20 states per eV and atom, with root-mean-square velocities of 2.68 and 5.97 × 10⁵ m/s. With one relaxation time, the current's spin polarisation is 31%, in favour of the minority spin."]}, "run_times": {"this_property": ["r²SCAN single point with band energies, 9 runs (8 atoms, 576 k-points, spin-polarised): from 44 s (bands at 90 k-points) to 86 s (bands at 320 k-points) on 16 vCPUs (Intel Xeon), summing to 10 min.", "BoltzTraP2, band interpolation and Boltzmann transport, 4 runs (8 atoms): from 11 s (24 bands, 90 irreducible k-points) to 21 s (24 bands, 1,400 irreducible k-points) on 4 vCPUs, summing to 62 s.", "Together these used 2.8 vCPU-hours."]}}